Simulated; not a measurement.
{"formula": "EuTl3", "space_group": "Pm-3m", "property": "barrier to an atom's migration", "of": {"atom": "Tl", "mechanism": "interstitial", "path": "the easiest"}, "method": {"name": "r²SCAN in a supercell, on paths from nudged elastic bands in the learned potential PET-OMat", "program": "The DFT code, with UPET 0.3.1 and ASE 3.30 for the paths", "known_error": "For self-interstitials in our tests, plain r²SCAN was within 0.06 eV of the measured barrier in four pure metals, and 0.8 eV above it in platinum."}, "notes": ["The barrier is the least energy, above the lowest form of one isolated interstitial, at which the hops that were found join into an endless path. The energy to make the interstitial, its binding to other defects, and zero-point motion are left out.", "The supercell has 64 atoms and repeats every 13.7 Å, with the crystal's lattice held. The interstitial is neutral, since the crystal is a metal.", "The potential's own figures, the hops' lengths and the size corrections come from structures that the learned potential PET-OMat relaxed and DFT didn't. The potential was trained on PBE.", "Each energy has its own size correction, for the strain between the defect and its periodic copies, which the potential finds in a cell of 256 atoms.", "The search follows a limited number of forms and hops, and can miss a lower path.", "Fixed settings of the search for hops, unless a run says otherwise: BFGS relaxes the defect's forms to 0.015 eV/Å or for 150 steps, whichever comes first. Each hop is first relaxed halfway along, in up to 5 of the roomiest ways past the atoms in between. Only hops that may bear on a barrier, and a few more, get a band, by one of those ways. Another way gets one only if its middle lies below that band's top, so a lower way can be missed. A band starts with 5 to 9 images between its ends, and has springs of 1 eV/Å² and the improved tangent. FIRE moves it to 0.3 eV/Å or for 25 steps, and then, with its top image climbing and looser limits for the others, to 0.04 eV/Å or for 80 steps. A band that passes a resting place is split there. A top image that hasn't settled is then moved on its own, by BFGS. A hop is given up if its ends relax to other places, if over 0.12 eV/Å is left on its top image, or if an atom jumps over 2.2 Å between images. In a larger cell BFGS relaxes each form and saddle to 0.01 eV/Å or for 110 steps, with a saddle kept from moving along its unstable mode, or along its band if none is found. It counts as lost there if its fastest atom's distance to one of its 4 nearest neighbours changes by over 0.3 Å. Any band still running 120 minutes into the search is stopped, and so is any relaxation at 180 minutes.", "Fixed settings of the denser bands in PET-OMat: up to 12 hops that still have no saddle, and may decide the easiest path or the barrier that was asked for, get such bands from two starts, and keep the lower. Those have 7 to 35 images between their ends, whatever number the run has set, and springs of 5 eV/Å². FIRE moves them whole for up to 250 steps, and only then do their top images climb, by BFGS. They are given up 220 minutes into the search, and in this potential the search's other two limits on time are 180 minutes longer than usual.", "Fixed settings of DFT's correction of a hop: it takes up to 10 quasi-Newton steps, which start from the potential's force constants and move no atom over 0.2 Å. They end once the next is predicted to change the energy by under 0.02 eV, or 0.06 after the last that is allowed, and that change is added. A saddle whose first forces reach 0.15 eV/Å (rms) is also tested by a step off it, if any step is left.", "The values leave out spin–orbit coupling.", "The remaining notes are on the crystal's structure and ground state.", "r²SCAN puts Eu's filled 4f levels too high, which narrows the gap of a compound of divalent Eu or closes it, and its volume can be 5% too small.", "r²SCAN can choose the wrong magnetic order in a metal."], "caution": "Some of these results are doubtful; see the notes after them.", "values": {"barrier_eV": 0.08, "path_crosses_the_crystal": "in all three directions", "hops_calculated_in_DFT": [{"between": "form A and form B", "atoms_move_by_Å": [1.42, 0.87], "saddle_above_the_lowest_form_eV": 0.08}], "energy_above_the_lowest_form_eV": {"form A": 0.0, "form B": 0.04}, "size_correction_in_the_barrier_eV": -0.03, "by_the_learned_potential_alone": {"barrier_eV": 0.04, "energies_along_the_limiting_hop_without_size_correction_eV": [0.0, 0.01, 0.02, 0.04, 0.06, 0.07, 0.07]}}, "structure": {"cell": {"a": 4.851}, "sites": [["Eu", "1a", 0, 0, 0], ["Tl", "3c", 0, 0.5, 0.5]], "relaxed_in": "r²SCAN", "starting_structure": "a calculated one from the Materials Project"}, "ground_state": {"method": "r²SCAN", "program": "dft", "energy_above_hull_meV_per_atom": 0, "magnetic_order": "antiferromagnetic"}, "notes_on_the_results": {"notes": ["As the potential relaxes it, without DFT, the interstitial can rest in several forms. Form A is at (0.50, 0.50, 0.50), with 6 Tl at 2.97 to 3.03 Å and 8 Eu at 3.97 to 4.34 Å. Form B, which is as low, is a pair of Tl atoms 2.88 Å apart, in place of one on a site of Tl.", "For the limiting saddle and the other form, DFT's energy is that of a structure which the potential relaxed and DFT didn't, since DFT's forces on it were already small.", "In the potential the limiting hop only rises, with no saddle, so its top is the interstitial at its upper end.", "The supercell's net moment is 0.0 μB with the interstitial at rest, and 0.0 at the saddle. Each was started from one pattern of spins, and other states of the spins or orbitals, which weren't searched, could shift the barrier.", "On the potential's interstitial and saddle, r²SCAN found forces of 0.05 eV/Å (rms). Relaxing the interstitial in r²SCAN moved atoms by up to 0.07 Å. That took 1 step for the interstitial.", "To the potential this lattice is squeezed, with a mean pressure of 1.6 GPa, which can shift its own values. PET-OMat takes no spins as input, and learned mostly from parallel ones.", "In the supercell the potential has 0.07 eV for the saddle that limits its own easiest path, and on the same structures, with no atom moved, a second potential, MACE-MPA-0, has 0.09 eV."]}, "run_times": {"this_property": ["The learned potential PET-OMat, relaxations and nudged elastic bands for an interstitial's hops, then single points of the smaller cell in MACE-MPA-0 (65 atoms, at least 1 path, minima and saddles relaxed again with 257 atoms): 52 s on 16 vCPUs (Intel Xeon).", "The learned potential PET-OMat, finite-difference Hessian to precondition DFT's steps, 3 runs (65 atoms): 28 to 40 s each on 4 vCPUs, summing to 1.7 min.", "r²SCAN single point, 4 runs (65 atoms, 3×3×3 k-mesh, spin-polarised): 1.9 to 5.5 min each on 16 vCPUs (AMD EPYC), summing to 15 min.", "Together these used 4.3 vCPU-hours."]}}